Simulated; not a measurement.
{"formula": "Ca5VO6", "space_group": "C2/m", "property": "shifts of the vibrations at Γ with pressure", "method": {"name": "harmonic modes at Γ, from force constants by displacements in r²SCAN+U, in cells with 2% less and more volume, with the shape and atoms relaxed, in the same magnetic order", "program": "The DFT code, with our own scripts for the modes and their slopes", "known_error": "We haven't tested a magnet's slopes against measurement, but in 14 insulators without moments, half of 62 measured slopes, all under 10 cm⁻¹ per GPa, were met within 0.4."}, "notes": ["A Grüneisen parameter is −d ln ν/d ln V, and a slope is that times the frequency over the bulk modulus, both at zero pressure and 0 K.", "Polar modes are taken at their transverse frequencies.", "In our tests, two codes' Grüneisen parameters differed by up to 0.15 for lines above 170 cm⁻¹, and mostly by up to 0.4 for those from 90 to 150, and none under 90 was compared.", "The cell's angles change too, so the axes' changes needn't add up to the volume's.", "The remaining notes are on the crystal's structure and ground state.", "In our tests on oxides, the gap in r²SCAN with a U missed measured ones by 0.5 eV on average, and was about as often too wide as too narrow.", "r²SCAN+U can choose the wrong magnetic order, or give one to a crystal that really has none."], "caution": "The crystal's structure or ground state is in some doubt; see the notes after the results.", "values": {"highest_mode_slope_cm-1_per_GPa": 4.4, "highest_mode_gruneisen_parameter": 1.1, "least_gruneisen_parameter_of_modes_from_50_cm-1": 0.69, "modes": [{"frequency_cm-1": 189, "symmetry": "Bu", "allowed_in": "infrared", "gruneisen_parameter": 1.9, "slope_cm-1_per_GPa": 2.9, "kinetic_energy_and_motion": "Ca 71%, V 29%"}, {"frequency_cm-1": 190, "symmetry": "Au", "allowed_in": "infrared", "gruneisen_parameter": 2.01, "slope_cm-1_per_GPa": 3.1, "kinetic_energy_and_motion": "Ca 75%, V 25%"}, {"frequency_cm-1": 198, "symmetry": "Bu", "allowed_in": "infrared", "gruneisen_parameter": 1.72, "slope_cm-1_per_GPa": 2.7, "kinetic_energy_and_motion": "Ca 74%, V 24%"}, {"frequency_cm-1": 202, "symmetry": "Bg", "allowed_in": "Raman", "gruneisen_parameter": 1.71, "slope_cm-1_per_GPa": 2.8, "kinetic_energy_and_motion": "Ca 99%"}, {"frequency_cm-1": 207, "symmetry": "Bu", "allowed_in": "infrared", "gruneisen_parameter": 1.87, "slope_cm-1_per_GPa": 3.1, "kinetic_energy_and_motion": "Ca 53%, V 46%"}, {"frequency_cm-1": 229, "symmetry": "Bg", "allowed_in": "Raman", "gruneisen_parameter": 1.35, "slope_cm-1_per_GPa": 2.5, "kinetic_energy_and_motion": "Ca 97%"}, {"frequency_cm-1": 234, "symmetry": "Au", "allowed_in": "infrared", "gruneisen_parameter": 1.77, "slope_cm-1_per_GPa": 3.3, "kinetic_energy_and_motion": "V 51%, Ca 48%"}, {"frequency_cm-1": 250, "symmetry": "Bu", "allowed_in": "infrared", "gruneisen_parameter": 1.72, "slope_cm-1_per_GPa": 3.4, "kinetic_energy_and_motion": "Ca 54%, V 43%"}, {"frequency_cm-1": 252, "symmetry": "Ag", "allowed_in": "Raman", "gruneisen_parameter": 0.99, "slope_cm-1_per_GPa": 2.0, "kinetic_energy_and_motion": "Ca 96%"}, {"frequency_cm-1": 277, "symmetry": "Bg", "allowed_in": "Raman", "gruneisen_parameter": 0.71, "slope_cm-1_per_GPa": 1.6, "kinetic_energy_and_motion": "Ca 92%"}, {"frequency_cm-1": 277, "symmetry": "Bu", "allowed_in": "infrared", "gruneisen_parameter": 2.74, "slope_cm-1_per_GPa": 6.1, "kinetic_energy_and_motion": "O 70%, Ca 22%; stretches V–O antisymmetrically"}, {"frequency_cm-1": 290, "symmetry": "Au", "allowed_in": "infrared", "gruneisen_parameter": 2.24, "slope_cm-1_per_GPa": 5.2, "kinetic_energy_and_motion": "O 61%, Ca 39%"}, {"frequency_cm-1": 290, "symmetry": "Bu", "allowed_in": "infrared", "gruneisen_parameter": 1.59, "slope_cm-1_per_GPa": 3.7, "kinetic_energy_and_motion": "O 54%, Ca 44%"}, {"frequency_cm-1": 291, "symmetry": "Bg", "allowed_in": "Raman", "gruneisen_parameter": 2.24, "slope_cm-1_per_GPa": 5.2, "kinetic_energy_and_motion": "O 90%; stretches V–O antisymmetrically"}, {"frequency_cm-1": 299, "symmetry": "Ag", "allowed_in": "Raman", "gruneisen_parameter": 1.89, "slope_cm-1_per_GPa": 4.5, "kinetic_energy_and_motion": "Ca 51%, O 49%"}, {"frequency_cm-1": 302, "symmetry": "Au", "allowed_in": "infrared", "gruneisen_parameter": 1.21, "slope_cm-1_per_GPa": 2.9, "kinetic_energy_and_motion": "Ca 69%, O 25%"}, {"frequency_cm-1": 309, "symmetry": "Bu", "allowed_in": "infrared", "gruneisen_parameter": 1.11, "slope_cm-1_per_GPa": 2.7, "kinetic_energy_and_motion": "Ca 50%, O 43%"}, {"frequency_cm-1": 315, "symmetry": "Ag", "allowed_in": "Raman", "gruneisen_parameter": 1.44, "slope_cm-1_per_GPa": 3.6, "kinetic_energy_and_motion": "O 50%, Ca 50%"}, {"frequency_cm-1": 321, "symmetry": "Bg", "allowed_in": "Raman", "gruneisen_parameter": 0.69, "slope_cm-1_per_GPa": 1.8, "kinetic_energy_and_motion": "Ca 85%, O 15%"}, {"frequency_cm-1": 358, "symmetry": "Bg", "allowed_in": "Raman", "gruneisen_parameter": 1.85, "slope_cm-1_per_GPa": 5.3, "kinetic_energy_and_motion": "O 99%; turns VO₆ groups"}, {"frequency_cm-1": 363, "symmetry": "Ag", "allowed_in": "Raman", "gruneisen_parameter": 1.79, "slope_cm-1_per_GPa": 5.2, "kinetic_energy_and_motion": "O 98%; turns VO₆ groups"}, {"frequency_cm-1": 371, "symmetry": "Bu", "allowed_in": "infrared", "gruneisen_parameter": 1.56, "slope_cm-1_per_GPa": 4.7, "kinetic_energy_and_motion": "O 61%, Ca 33%; bends VO₆ groups"}, {"frequency_cm-1": 371, "symmetry": "Au", "allowed_in": "infrared", "gruneisen_parameter": 1.85, "slope_cm-1_per_GPa": 5.5, "kinetic_energy_and_motion": "O 88%; bends VO₆ groups"}, {"frequency_cm-1": 372, "symmetry": "Bu", "allowed_in": "infrared", "gruneisen_parameter": 1.14, "slope_cm-1_per_GPa": 3.4, "kinetic_energy_and_motion": "Ca 65%, O 32%"}, {"frequency_cm-1": 372, "symmetry": "Bg", "allowed_in": "Raman", "gruneisen_parameter": 1.86, "slope_cm-1_per_GPa": 5.6, "kinetic_energy_and_motion": "O 91%; turns VO₆ groups"}, {"frequency_cm-1": 377, "symmetry": "Bu", "allowed_in": "infrared", "gruneisen_parameter": 1.76, "slope_cm-1_per_GPa": 5.3, "kinetic_energy_and_motion": "O 90%; bends VO₆ groups"}, {"frequency_cm-1": 380, "symmetry": "Bu", "allowed_in": "infrared", "gruneisen_parameter": 1.74, "slope_cm-1_per_GPa": 5.3, "kinetic_energy_and_motion": "O 90%; bends VO₆ groups"}, {"frequency_cm-1": 386, "symmetry": "Bg", "allowed_in": "Raman", "gruneisen_parameter": 1.77, "slope_cm-1_per_GPa": 5.5, "kinetic_energy_and_motion": "O 93%; bends VO₆ groups"}, {"frequency_cm-1": 411, "symmetry": "Ag", "allowed_in": "Raman", "gruneisen_parameter": 1.16, "slope_cm-1_per_GPa": 3.8, "kinetic_energy_and_motion": "O 100%; stretches V–O symmetrically"}, {"frequency_cm-1": 430, "symmetry": "Au", "allowed_in": "infrared", "gruneisen_parameter": 1.29, "slope_cm-1_per_GPa": 4.5, "kinetic_energy_and_motion": "O 98%; bends VO₆ groups"}, {"frequency_cm-1": 433, "symmetry": "Ag", "allowed_in": "Raman", "gruneisen_parameter": 1.3, "slope_cm-1_per_GPa": 4.5, "kinetic_energy_and_motion": "O 99%; bends VO₆ groups"}, {"frequency_cm-1": 439, "symmetry": "Au", "allowed_in": "infrared", "gruneisen_parameter": 1.3, "slope_cm-1_per_GPa": 4.6, "kinetic_energy_and_motion": "O 100%; bends VO₆ groups"}, {"frequency_cm-1": 493, "symmetry": "Ag", "allowed_in": "Raman", "gruneisen_parameter": 1.1, "slope_cm-1_per_GPa": 4.4, "kinetic_energy_and_motion": "O 100%; bends VO₆ groups"}], "bulk_modulus_GPa": 125, "percent_change_of_axes_for_1_percent_of_volume": {"a": 0.33, "b": 0.34, "c": 0.33}}, "structure": {"cell": {"a": 5.77, "b": 9.994, "c": 5.762, "beta": 109.48}, "sites": [["Ca", "2a", 0, 0, 0], ["Ca", "4g", 0, 0.3354, 0], ["Ca", "4h", 0, 0.167, 0.5], ["V", "2d", 0, 0.5, 0.5], ["O", "4i", 0.2591, 0, 0.7425], ["O", "8j", 0.2426, 0.339, 0.7448]], "relaxed_in": "r²SCAN+U (U = 1 eV on V)", "starting_structure": "a calculated one from the Alexandria database"}, "ground_state": {"method": "r²SCAN+U", "program": "dft", "energy_above_hull_meV_per_atom": 28, "magnetic_order": "antiferromagnetic"}, "notes_on_the_results": {"notes": ["A separate calculation of its harmonic spectrum, by frozen waves, found no imaginary mode at its own wavevectors.", "The remaining notes are on the crystal's structure and ground state.", "The lowest calculated mixture of competing phases rests on the fitted energy of V, with which that metal's compounds are usually off by 0.1 eV for each of its atoms, and seldom by over 0.3. Alloys and other metal-rich compounds of V are left out in r²SCAN+U, and one of them might lower the mixture."]}, "run_times": {"this_property": ["r²SCAN+U relaxation in a fixed cell, 7 runs (24 atoms, 147 k-points, spin-polarised): from 26 s (2 steps) to 42 s (3 steps) on 16 vCPUs (AMD EPYC), summing to 3.8 min.", "r²SCAN+U finite-difference Γ-point phonons with their ground state, 3 runs (24 atoms, 48 k-points, spin-polarised): 4.0 to 8.3 min each on 16 vCPUs, summing to 17 min.", "Together these used 5.5 vCPU-hours."]}}